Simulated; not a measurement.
{"formula": "LaBiO3", "space_group": "R3c", "property": "lattice thermal conductivity", "of": {"temperature_K": 600}, "method": {"name": "the phonons' Boltzmann equation with three-phonon, four-phonon and isotope scattering, and wave-like tunnelling between branches, on forces from r²SCAN", "program": "The DFT code, phono3py 4.13 and FourPhonon 1.3, with our own scripts for the force constants", "known_error": "In our tests near 300 K, some in PBEsol, crystals that were too anharmonic for this method or had imaginary modes came out at 0.3 to 4 times the measured value."}, "notes": ["The crystal is taken as perfectly ordered, and any mixing of its elements on one kind of site, as in a solid solution, would usually lower the conductivity, and greatly if their masses differ widely.", "Wavevectors q are in the reciprocal axes of the conventional cell.", "The vibrations are calculated without spin–orbit coupling, which can shift them with such heavy atoms.", "The remaining notes are on the crystal's structure and ground state.", "With spin–orbit coupling a gap in r²SCAN is usually too narrow, so it needn't be nearer the real one than the gap without."], "caution": "Some of these results are doubtful; see the notes after them.", "values": {"conductivity_W_per_m_K": null}, "structure": {"cell": {"a": 6.343, "c": 14.748}, "sites": [["La", "6a", 0, 0, 0], ["Bi", "6a", 0, 0, 0.2247], ["O", "18b", 0.0137, 0.27, 0.1279]], "relaxed_in": "r²SCAN", "starting_structure": "a calculated one from the Materials Project"}, "ground_state": {"method": "r²SCAN", "program": "dft", "energy_above_hull_meV_per_atom": 83, "magnetic_order": "none"}, "notes_on_the_results": {"notes": ["The conductivity isn't settled, since at 600 K the calculated widths of its phonons are on average 9.4% of their frequencies, and we trust this perturbation theory only up to 8%. The fitted force constants give no imaginary phonon.", "The solution itself came to 1.51 W/(m K), as a mean over directions. That and the figures below may be far off, and count as no values. In our tests, crystals that were too anharmonic mostly came out at 0.4 to 0.9 times their measured conductivities, but CuI at 4 times. The force constants were fitted to the forces in 142 randomly displaced supercells, with Born charges found by perturbation theory with r²SCAN.", "By direction, the solution came to 1.58 W/(m K) in the plane of a and b, and 1.36 along c.", "The heat capacity is 2.33 MJ/(m³ K). In displacements as large as classical thermal motion's, the cubic forces are 24% of the harmonic ones. The strongest bonds set that figure, which says little of a loosely held atom. Over all the modes, most of which carry little heat, the phonons' widths are on average 9.4% of their frequencies. Four-phonon collisions make 17% of the scattering of those that carry the heat.", "Half of the heat is carried by phonons below 40 cm⁻¹, and nine tenths below 185, in a spectrum that reaches 546. Half is carried by free paths of over 6.7 nm, in modes that hold 1.6% of the heat capacity. Half is carried by phonons that are faster than 1.7 km/s, and half by those that live longer than 3.0 ps. These medians follow whichever modes still carry the heat, so more scattering can raise them.", "By frequency, in steps of 50 cm⁻¹ from zero, the shares of the heat are 59, 18, 10, 3, 2 and 2%, with 5% above 300. By branch, counted from the lowest at each wavevector, the first 6 carry 17, 25, 25, 5, 4 and 3%, and the other 24 together 22%.", "These are the 8 modes with the largest shares of the heat on this mesh of 1,215 wavevectors, each with its number of equivalent wavevectors, its frequency, speed and lifetime, and their joint share: branch 3 at q = (1/9, 0, 0), ×6, 25 cm⁻¹, 3.8 km/s, 9.9 ps, 3.5%; branch 2 at q = (1/9, 0, 0), ×6, 11 cm⁻¹, 1.6 km/s, 42 ps, 2.7%; branch 3 at q = (0, 0, 1/5), ×2, 11 cm⁻¹, 2.4 km/s, 82 ps, 2.5%; branch 3 at q = (0, 1/9, 1/5), ×6, 30 cm⁻¹, 3.7 km/s, 9.1 ps, 2.5%; branch 2 at q = (0, 1/9, 1/5), ×6, 14 cm⁻¹, 1.8 km/s, 36 ps, 2.2%; branch 3 at q = (1/9, 0, 1/5), ×6, 28 cm⁻¹, 3.4 km/s, 9.5 ps, 2.2%; branch 1 at q = (0, 1/9, 1/5), ×6, 14 cm⁻¹, 1.8 km/s, 33 ps, 2.0%; branch 2 at q = (1/9, 0, 1/5), ×6, 13 cm⁻¹, 1.6 km/s, 30 ps, 1.6%. The modes nearest Γ also stand for the longer waves that the mesh misses, so their shares, and those of the lowest frequencies, depend on the mesh. The four-phonon rates are sampled at random, so the lifetime and share of a mode that is scattered mostly that way can be far off.", "It would be 14% higher without four-phonon scattering, the same with one isotope of each element, and 1% lower by relaxation times, which treat every collision as resisting the flow. Tunnelling between modes gives 35% of it, or 0.53 W/(m K), which is left out of the shares of the heat above. Our own correction for the longest sound waves, which phono3py's mesh samples poorly, gives 6% of the conductivity. In grains of 100 nm, whose walls scatter every phonon, it is 1.37 W/(m K), or 91% as much. Of the heat in those grains, tunnelling aside, half is carried below 46 cm⁻¹ and nine tenths below 204, and the lowest three branches carry 60%. With the bulk crystal's tunnelling, the conductivity within such a grain is 1.45 W/(m K) along a, 1.45 along b and 1.21 along c. Tunnelling isn't calculated again for the mean values without four-phonon scattering, with one isotope of each element and in grains, but is held at 0.53 W/(m K).", "By the fitted force constants, the lowest optical mode at Γ is 86 cm⁻¹, moving the atoms mostly perpendicular to c, with 78% of its kinetic energy on Bi and 18% on La; and the lowest mode of the waves that double the cell, at q = (1/2, 0, 1/2), is 37 cm⁻¹, with 56% of its kinetic energy on Bi, 29% on La and 15% on O. Under 40 cm⁻¹ the fit can be off by tens of cm⁻¹, and can hide a weak instability.", "At 600 K its phonons are strongly damped. Heat then also shifts their frequencies, which is left out, and can change the value by a third or more.", "A separate calculation of its harmonic spectrum, by frozen waves, found no imaginary mode at its own wavevectors.", "The remaining notes are on the crystal's structure and ground state.", "Without spin–orbit coupling, a wide gap in r²SCAN of an oxide of Bi is typically within about 10% of the measured edge of absorption."]}, "run_times": {"this_property": ["Drawing of randomly displaced supercells: 2 s on 4 vCPUs (AMD EPYC).", "r²SCAN single point, 130 runs: from 11 s (30 atoms, 4 k-points) to 37 s (40 atoms, 2×2×2 k-mesh) on 4 vCPUs (AMD EPYC), summing to 46 min.", "r²SCAN single point, 16 runs (50 atoms): from 11 s (9 k-points) to 17 s (2×2×2 k-mesh) on 16 vCPUs (AMD EPYC), summing to 3.4 min.", "r²SCAN DFPT permittivity and Born charges with their ground state (10 atoms, 4×4×4 k-mesh, further k-points of its own for the field's response): 18 s on 4 vCPUs (Intel Xeon 6975P-C).", "phono3py and FourPhonon, phonon Boltzmann transport with three-phonon scattering and randomly sampled four-phonon processes, after a fit of force constants to given forces (10 atoms, 1,215 three-phonon q-points): 4.0 min on 16 vCPUs (Intel Xeon).", "Together these used 5.1 vCPU-hours."]}}